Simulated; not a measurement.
{"formula": "MgGa2SiN4", "space_group": "I-42m", "property": "point defect", "of": {"defect": "C on N's site"}, "method": {"name": "HSE06 supercell at one k-point, with the atoms held where r²SCAN left them after a search in PBEsol, and corrected for its size", "program": "VASP 6.6.1, with our DFT code for the band gap and the permittivities, and pydefect 0.10.1 for the correction", "known_error": "Only two deep acceptors' levels were checked, which were 0.06 and 0.13 eV deeper than measured."}, "notes": ["Charges from +3 to −1 were calculated, in a supercell of 80 atoms whose images lie 9.6 Å apart. There, at one mean-value k-point, away from Γ, VASP relaxed 16 defect structures with PBEsol, and then, with r²SCAN, the best at each charge that the defect held. A relaxation stops, often at its first step in the second functional, once it is predicted to gain under 4 meV more in the first or 8 meV in the second, and that gain is counted. One that runs out of steps may have up to 50 meV left. The size correction (after Kumagai and Oba) uses a static permittivity of 8.8 to 9.5 by axis.", "Only the nearest neighbours are listed, so longer bonds may be left out.", "The remaining notes are on the crystal's structure and ground state.", "The gap in r²SCAN is typically 20 to 30% too narrow, by our tests."], "caution": "Some of these results are doubtful; see the notes after them.", "structure": {"cell": {"a": 4.538, "c": 8.505}, "sites": [["Mg", "2a", 0, 0, 0], ["Ga", "4d", 0, 0.5, 0.25], ["Si", "2b", 0, 0, 0.5], ["N", "8i", 0.2211, 0.2211, 0.3793]], "relaxed_in": "r²SCAN", "starting_structure": "a calculated one from the Alexandria database"}, "values": {"host_band_gap_eV": 4.19, "stable_charges": [2, 1, 0, -1], "transition_levels": [{"charges": "+2/+1", "above_valence_band_eV": 0.23, "below_conduction_band_eV": 3.96}, {"charges": "+1/0", "above_valence_band_eV": 0.58, "below_conduction_band_eV": 3.62}, {"charges": "0/-1", "above_valence_band_eV": 1.95, "below_conduction_band_eV": 2.24}]}, "ground_state": {"method": "r²SCAN", "program": "our DFT code", "energy_above_hull_meV_per_atom": 29, "magnetic_order": "none"}, "notes_on_the_results": {"notes": ["VASP then ran HSE06 on five of the defect's structures and on the perfect cell, with the atoms held. Those are the states that were stable in r²SCAN or might become so, and the hybrid hasn't tested any other charge. The valence-band top is the perfect cell's highest level, moved by r²SCAN's step from its k-point to the true top, and the gap of 4.2 eV is HSE06's by our DFT code.", "As the Fermi level rises through the gap, the defect's charge goes from +2 to +1, then 0, then −1. (+2/+1) lies 0.23 eV above the valence-band top and 3.96 eV below the conduction-band bottom. (+1/0) lies 0.58 eV above the valence-band top and 3.62 eV below the conduction-band bottom. (0/−1) lies 1.95 eV above the valence-band top and 2.24 eV below the conduction-band bottom.", "Counting from the valence-band top, the study from r²SCAN's energies, in the same gap, has (+2/+1) at 0.30 eV; (+1/0) at 0.42 eV; (0/−1) at 2.06 eV.", "At a charge of −1, it has 1 Si at 1.78 Å, 2 Ga at 1.92 Å and 1 Mg at 2.08 Å, where N had 1 Si at 1.75 Å, 2 Ga at 1.95 Å and 1 Mg at 2.06 Å. At a charge of 0, with one unpaired electron and 60% of the atoms' spin on one C, it has 1 Si at 1.81 Å, 2 Ga at 1.97 Å and 1 Mg at 2.20 Å, where N had 1 Si at 1.75 Å, 2 Ga at 1.95 Å and 1 Mg at 2.06 Å. At a charge of +1, it has 1 Si at 1.79 Å, 1 N at 1.80 Å and 2 Ga at 2.00 Å, where N had 1 Si at 1.75 Å, 2 Ga at 1.95 Å and 1 Mg at 2.06 Å (of which 1 Mg is now 2.58 Å away), and lies 0.6 Å off the site. At a charge of +2, with one unpaired electron and 36% of the atoms' spin on one C, it has 1 N at 1.53 Å, 1 Si at 1.81 Å and 2 Ga at 2.10 Å, where N had 1 Si at 1.75 Å, 2 Ga at 1.95 Å and 1 Mg at 2.06 Å (of which 1 Mg is now 2.76 Å away), and lies 0.7 Å off the site, and one N atom has moved 0.7 Å towards the defect's site.", "At a charge of +3, HSE06 leaves a force of 1.1 eV/Å, net of any in the perfect cell, on an atom of a localised state that misses being stable by 0.27 eV, so that state might gain up to some tenths of an eV by relaxing.", "That near the valence-band top, and at so high a charge, (+2/+1) may not lie in the gap at all, given the error of the correction for the cell's size.", "HSE06 often makes so wide a gap too narrow, by a few tenths of an eV or, in the widest, by over 2 eV, so levels may lie further from one edge or both than is given, and one just inside the true gap may be missed."]}, "run_times": {"this_property": ["Our DFT code, r²SCAN single point (8 atoms, 5×5×5 k-mesh): 7 s on 4 vCPUs (AMD EPYC).", "Our DFT code, HSE06 single point with band energies (8 atoms, 75 k-points, bands at 3 k-points): 24 s on 16 vCPUs (AMD EPYC).", "Our DFT code, r²SCAN single point with band energies (8 atoms, 245 k-points, bands at 4 k-points): 8 s on 4 vCPUs (AMD EPYC).", "Our DFT code, r²SCAN DFPT Γ-point phonons, permittivity and Born charges with their ground state (8 atoms, 5×5×5 k-mesh, further k-points of its own for the field's response): 4 s on one H100 GPU.", "pydefect, finite-size charge corrections, 22 runs: 2 to 4 s each on 4 vCPUs, summing to 50 s.", "Its runs, timed or not, include those on the perfect crystal, and the semilocal search for the defect's structures."]}}